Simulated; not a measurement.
{"formula": "Sc5Al2Sn", "space_group": "I4/mcm", "property": "plasma frequency and Fermi velocity", "method": {"name": "r²SCAN", "program": "The DFT code and BoltzTraP2 26.3.1", "known_error": "In our tests on 28 metals, its plasma frequencies missed the measured ones by 13% in the median and were mostly too high, most of all in the magnets Fe and FeSn, at 1.7 and 2.6 times the measured."}, "notes": ["BoltzTraP2 interpolated the bands from 153 irreducible k-points. The sums over the Fermi surface are at 300 K, without spin–orbit coupling. The plasma frequency is Drude's, unscreened. All electrons are taken to have one mean free path λ, which isn't calculated. Correlations that make electrons heavier are left out."], "values": {"plasma_frequency_eV": 1.82, "rms_fermi_velocity_1e5_m_per_s": 2.11, "resistivity_times_mean_free_path_1e-16_ohm_m2": 34.3, "lowest_plasma_frequency_eV": 1.67, "highest_plasma_frequency_eV": 1.89, "resistivity_times_mean_free_path_along_best_axis_1e-16_ohm_m2": 30.7, "resistivity_times_mean_free_path_along_worst_axis_1e-16_ohm_m2": 44.5}, "structure": {"cell": {"a": 7.621, "c": 12.128}, "sites": [["Sc", "4c", 0, 0, 0], ["Sc", "16l", 0.158, 0.658, 0.1489], ["Al", "8h", 0.3654, 0.8654, 0], ["Sn", "4a", 0, 0, 0.25]], "relaxed_in": "r²SCAN", "starting_structure": "a calculated one from the Alexandria database"}, "ground_state": {"method": "r²SCAN", "program": "dft", "energy_above_hull_meV_per_atom": 30, "magnetic_order": "none"}, "notes_on_the_results": {"notes": ["The plasma frequency is 1.89 eV in the ab plane and 1.67 along c, with a root mean square of 1.82. On their own k-mesh, these sums have 0.62 states per eV and atom at the Fermi level.", "The resistivity times λ is 30.7 × 10⁻¹⁶ Ω m² in the ab plane and 44.5 along c, with a harmonic mean of 34.3."]}, "run_times": {"this_property": ["r²SCAN single point with band energies, 5 runs (16 atoms, 5×5×5 k-mesh): from 8 s (bands at 27 k-points) to 26 s (bands at 320 k-points) on 16 vCPUs, summing to 83 s.", "BoltzTraP2, band interpolation and Boltzmann transport, 3 runs (16 atoms, 11 bands): from 5 s (27 irreducible k-points) to 5 s (153 irreducible k-points) on 4 vCPUs (AMD EPYC), summing to 15 s.", "Together these used 23 vCPU-minutes."]}}